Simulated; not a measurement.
{"formula": "FeRh9Pt2", "space_group": "P4/mmm", "property": "magnetic ground state among collinear orders", "method": {"name": "r²SCAN", "program": "dft", "known_error": "On metals of V to Ni other than oxides and halides in our tests, it told rightly whether a magnet has a net moment or is an antiferromagnet in 82 of 96, made strong magnets' net moments 14% too large on average, and gave moments to 13 of 22 that have no magnetic order. Its competing phases and elements may have used any of our builds. Put on one zero, their energies agreed within 0.13 meV per atom in nine of ten, but about one magnetic run in fifty ended in another state."}, "notes": ["The moments are spins alone, and a site's is that within a sphere whose radius is about 0.4 of its atom's shortest bond.", "A label such as Rh1 counts that element's sites, in the structure's order.", "The values with spin–orbit coupling rest on a further run, with no atom moved and the spins started along c. All the others leave it out.", "The polarisation is averaged over about 0.1 eV.", "Moments that are too large can reverse the polarisation's sign, as they do in iron.", "r²SCAN puts the magnetic metals Cr, Fe and Co too low in energy beside many of their compounds, so one that has been made can seem unstable, most of all where that element is among its competing phases.", "In our tests r²SCAN made most magnetic metals' net moments too large, a few by over half. A weak moment can be several times too large, and even a large one may not be real."], "caution": "Some of these results are doubtful; see the notes after them.", "values": {"magnetic_order": "ferromagnetic", "kind_of_order_is_decided_in_this_method": true, "net_moment_μB_per_formula_unit": 4.18, "magnetisation_T": 0.29, "site_moments_μB": {"Fe": 3.39, "Rh1": 0.31, "Rh2": -0.13, "Rh4": 0.23}, "spin_polarisation_at_fermi_level_percent": 0, "with_spin_orbit": {"sizes_of_spin_moments_μB": {"Fe": 3.38, "Rh": {"from": 0.01, "to": 0.28}}, "net_spin_moment_μB_per_formula_unit": 4.16}, "without_it_on_the_same_k_points": {"sizes_of_spin_moments_μB": {"Fe": 3.38, "Rh": {"from": 0.02, "to": 0.29}}, "net_spin_moment_μB_per_formula_unit": 3.9}, "list_of_orders": [{"order": "parallel spins", "energy_meV_per_magnetic_atom": 0}, {"order": "spins opposed in half of the Fe–Fe pairs at 3.82 Å, all at 5.40 Å and none at 11.45 Å", "energy_meV_per_magnetic_atom": 5.0}, {"order": "spins opposed in half of the Fe–Fe pairs at 3.82 Å, all at 5.40 Å and all at 11.45 Å", "energy_meV_per_magnetic_atom": 5.4}, {"order": "spins opposed in none of the Fe–Fe pairs at 3.82 Å, none at 5.40 Å and all at 11.45 Å", "energy_meV_per_magnetic_atom": 8.8}, {"order": "spins opposed in all of the Fe–Fe pairs at 3.82 Å, none at 5.40 Å and none at 11.45 Å", "energy_meV_per_magnetic_atom": 96}]}, "structure": {"cell": {"a": 3.819, "c": 11.438}, "sites": [["Fe", "1a", 0, 0, 0], ["Rh", "1c", 0.5, 0.5, 0], ["Rh", "2e", 0, 0.5, 0.5], ["Rh", "2h", 0.5, 0.5, 0.3308], ["Rh", "4i", 0, 0.5, 0.1621], ["Pt", "2g", 0, 0, 0.334]], "relaxed_in": "r²SCAN", "starting_structure": "a calculated one from the Alexandria database"}, "ground_state": {"method": "r²SCAN", "program": "dft", "energy_above_hull_meV_per_atom": 43}, "notes_on_the_results": {"notes": ["By their coarse meshes of k-points, the list's energies can be several meV off.", "This is the lowest state found from eight collinear starts. The list's distances and energies, per Fe, are from rougher runs with fewer k-points, on the structure relaxed from parallel spins. With the two compared states relaxed and with the full k-points, the best other state lies 11.3 meV per Fe higher. The list leaves out further states, from +27 up."]}}